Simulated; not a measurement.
{"formula": "La2NbO5", "space_group": "I4/m", "property": "surface energy and band edges", "of": {"face": "(1 0 1)", "termination": "O, with La at 0.38 Å beneath it as cut"}, "method": {"name": "r²SCAN on a slab, with HSE06 for the band edges that are marked so", "program": "dft", "known_error": "In our tests on ten faces, ionisation energies were on average 0.4 eV off in HSE06 and 0.8 in r²SCAN, and up to 1.1 and 1.7 too low (MgO), and seven faces' affinities 0.3 and 0.4 eV off on average, and up to 0.9 and 1.2; the surface energy is untested."}, "notes": ["The band edges are the crystal's own, and leave out the face's states in the gap.", "The cut breaks 20.4 La–O (2.42 to 2.62 Å) bonds per nm², for the two new faces together.", "The slab is bare and stoichiometric. A learned potential (PET-OMat) chose its cut and starting positions, from which r²SCAN relaxed it, with its middle held. A reconstruction may have been missed.", "The remaining notes are on the crystal's structure and ground state.", "The gap in r²SCAN is typically 20 to 30% too narrow, by our tests."], "caution": "Some of these results are doubtful; see the notes after them.", "structure": {"cell": {"a": 8.995, "c": 6.176}, "sites": [["La", "8h", 0.1122, 0.3255, 0], ["Nb", "4e", 0, 0, 0.2749], ["O", "4d", 0, 0.5, 0.25], ["O", "16i", 0.0935, 0.8096, 0.227]], "relaxed_in": "r²SCAN", "starting_structure": "a calculated one from the Open Quantum Materials Database", "slab": {"atoms": 64, "thickness_A": 20.4, "surface_cell": {"a": 7.07, "b": 7.07, "gamma": 79.0}}}, "values": {"surface_energy_J_per_m2": 0.63, "ionisation_energy_eV": 5.06, "electron_affinity_eV": 3.07, "ionisation_energy_hse06_eV": 5.49, "electron_affinity_hse06_eV": 3.01, "gap_at_face_eV": 1.1, "filled_surface_states_above_valence_top_eV": 0.9, "tensile_surface_stress_averaged_over_directions_N_per_m": 1.9, "outer_atoms_move_out_from_slab_middle_A": {"O": 0.08}}, "ground_state": {"method": "r²SCAN", "program": "dft", "energy_above_hull_meV_per_atom": 96, "magnetic_order": "none"}, "notes_on_the_results": {"notes": ["Relaxing moves O atoms by up to 1.5 Å, so the values are of a face that has rearranged, and may no longer end as it was cut.", "The surface energy isn't converged with thickness: a thinner slab gives 0.7 J/m²."]}, "run_times": {"this_property": ["The learned potential PET-OMat, first guess at the structure, which DFT may not use (16 atoms): 8 s on 4 vCPUs (Intel Xeon).", "The learned potential PET-OMat, screening and relaxations of candidate slabs, 4 runs (at most 128 atoms): from 73 s (1 face) to 13 min (13 faces) on 16 vCPUs, summing to 20 min.", "r²SCAN relaxation in a fixed cell, 7 runs (cell with vacuum): from 26 s (48 atoms, 9 k-points, 8 steps) to 7.3 min (128 atoms, 18 k-points, 9 steps) on 16 vCPUs (AMD EPYC), summing to 17 min.", "r²SCAN single point, 10 runs: from 14 s (48 atoms, 9 k-points, cell with vacuum) to 5.8 min (128 atoms, 32 k-points, cell with vacuum) on 16 vCPUs (AMD EPYC), summing to 14 min.", "r²SCAN single point, 2 runs (16 atoms): 8 s (45 k-points) and 16 s (120 k-points) on 4 vCPUs (AMD EPYC).", "r²SCAN single point with band energies, 3 runs (cell with vacuum): from 63 s (64 atoms, 9 k-points, bands at 20 k-points) to 6.7 min (128 atoms, 32 k-points, bands at 17 k-points) on 16 vCPUs (AMD EPYC), summing to 9.6 min.", "r²SCAN single point with band energies (16 atoms, 45 k-points, bands at 1 k-point): 10 s on 4 vCPUs (AMD EPYC).", "HSE06 single point with band energies (16 atoms, 45 k-points, bands at 3 k-points): 16 s on 16 vCPUs (AMD EPYC).", "HSE06 single point, 3 runs (cell with vacuum): from 58 s (48 atoms, 4 k-points) to 8.8 min (80 atoms, 6 k-points) on 16 vCPUs (AMD EPYC), summing to 13 min.", "Together these used 20 vCPU-hours.", "These runs were for 3 cuts of its faces together."]}}